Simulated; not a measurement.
{"formula": "MnPd9Cu2", "space_group": "P4/mmm", "property": "orbital make-up of the electronic states", "method": {"name": "r²SCAN, with Löwdin's projections of the states", "program": "our DFT code", "known_error": "In our tests on 61 crystals, our DFT code and VASP agreed within 0.05 eV on a centre and 1 point on a share nine times in ten, but another choice of orbitals often changes a share by 10 to 60% of itself, and typically moves a centre by 0.1 eV, or by 0.3 for an early metal's d and 0.7 for a metal's p."}, "notes": ["Our DFT code projects the states on free atoms' orbitals, made orthogonal by Löwdin's method, and our own script averages over energy, so counts and shares are approximate.", "A shell's centre is the mean energy of the middle 80% of its filled states, over all its element's atoms, and its marks are the means around their 10% and 90% points. Its count includes its share of the bonds, so a formally empty shell has one too.", "Energies are from the Fermi level, and states are counted down to −12 eV. A shell may have gaps between its marks, so its centre is a mean and needn't be a level. Weight in a distant band can pull a mark far out, and the centre too.", "Densities of states are of both spins, and are converged to about 5%, except beside narrow peaks and in dips. Those at the Fermi level are averaged over about 0.1 eV, so beside a steep edge they take in its tail.", "The rest of the states lies in shells that aren't named, such as most elements' outer s, or in no orbital, as between the atoms. Most metals' empty p shells aren't projected on, so their neighbours' counts and shares take in part of that weight.", "The remaining notes are on the crystal's structure and ground state.", "r²SCAN can give a metal moments that are too large, or that the real one lacks, and can choose the wrong order."], "values": {"filled_shells": {"Mn 3d": {"electrons_per_atom": 5.4, "centre_eV": -2.92, "lower_mark_eV": -4.7, "upper_mark_eV": -1.0}, "Pd 4d": {"electrons_per_atom": 9.3, "centre_eV": -2.69, "lower_mark_eV": -4.7, "upper_mark_eV": -0.7}, "Cu 3d": {"electrons_per_atom": 9.8, "centre_eV": -2.09, "lower_mark_eV": -3.7, "upper_mark_eV": -0.8}}, "states_at_the_fermi_level_per_eV_per_atom": 0.85, "mean_states_per_eV_per_atom_in_ranges_from_the_fermi_level": {"−1.5 to 0 eV": 1.67, "−0.3 to 0 eV": 0.93, "0 to 0.3 eV": 0.71, "0 to 1.5 eV": 0.38}, "shares_at_the_fermi_level_percent": {"Pd 4d": 84, "Cu 3d": 3, "Mn 3d": 1, "the rest": 12}, "states_at_the_fermi_level_per_eV_per_atom_of_its_element": {"Mn 3d": 0.12, "Pd 4d": 0.95, "Cu 3d": 0.15}}, "structure": {"cell": {"a": 3.867, "c": 11.538}, "sites": [["Mn", "1a", 0, 0, 0], ["Pd", "1c", 0.5, 0.5, 0], ["Pd", "2e", 0, 0.5, 0.5], ["Pd", "2h", 0.5, 0.5, 0.3348], ["Pd", "4i", 0, 0.5, 0.17], ["Cu", "2g", 0, 0, 0.3361]], "relaxed_in": "r²SCAN", "starting_structure": "a calculated one from the Alexandria database"}, "ground_state": {"method": "r²SCAN", "program": "our DFT code", "energy_above_hull_meV_per_atom": 11, "magnetic_order": "ferromagnetic"}, "notes_on_the_results": {"notes": ["Within 1.5 eV of the Fermi level the density of states, per eV and atom and averaged over about 0.1 eV, is highest (2.53) at −0.75 eV. Within 1.5 eV of the Fermi level it is lowest (0.21) at the upper end of that range."]}, "run_times": {"this_property": ["Our DFT code, r²SCAN single point with density of states, 2 runs (12 atoms, 1,734-point k-mesh for the density of states, spin-polarised): 51 s (243 k-points) and 77 s (980 k-points) on 16 vCPUs (AMD EPYC)."]}}